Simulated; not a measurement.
{"formula": "ErAlTeO6", "space_group": "P-31c", "property": "band gap", "method": {"name": "HSE06, without phonons or spin–orbit coupling, but for the values that name the coupling", "program": "our DFT code", "known_error": "In our tests on crystals other than halides to which it gave 4 to 6 eV, HSE06 missed 14 measured band gaps by 0.4 eV on average, nearly always too narrow, and 28 edges of absorption by as much, either way."}, "notes": ["HSE06's band edges were sought on its k-mesh, at points where the ground state's bands lie at or near their edges, and where its own levels pointed to a narrower gap. So a place that symmetry doesn't fix is usually taken from those bands, and is only rough.", "Real 4f levels can lie within the gap, and absorb light below it.", "Coordinates of k are in the reciprocal axes of the conventional cell.", "The remaining notes are on the crystal's structure and ground state.", "Er is calculated as trivalent, with its 4f electrons held in the core, so their moment and levels are left out. Its PAW file is pslibrary's, regenerated with an added f projector that was set by agreement with VASP.", "The ground state's values with spin–orbit coupling are our DFT code's without it, plus the changes that VASP finds in r²SCAN, since our DFT code can't add it with our PAW files that hold 4f electrons in the core."], "caution": "Some of these results are doubtful; see the notes after them.", "values": {"band_gap_eV": 5.57, "gap_type": "indirect", "valence_top_at": "near k = (0.21, 0.17, 0.07)", "conduction_bottom_at": "Γ", "least_direct_gap_eV": 5.68, "least_direct_gap_at": "Γ", "band_gap_with_spin_orbit_eV": 5.57, "least_direct_gap_with_spin_orbit_eV": 5.68}, "structure": {"cell": {"a": 5.005, "c": 9.658}, "sites": [["Er", "2b", 0, 0, 0], ["Al", "2c", "1/3", "2/3", 0.25], ["Te", "2d", "2/3", "1/3", 0.25], ["O", "12i", 0.002, 0.3644, 0.1409]], "relaxed_in": "r²SCAN", "starting_structure": "a calculated one from the Alexandria database"}, "ground_state": {"method": "r²SCAN", "program": "our DFT code", "energy_above_hull_meV_per_atom": 0, "band_gap_eV": 4.41, "band_gap_with_spin_orbit_eV": 4.41, "magnetic_order_without_4f_moments": "none"}, "notes_on_the_results": {"notes": ["Spin–orbit coupling doesn't change the gap in VASP's r²SCAN on this structure, and so is taken not to change HSE06's. That is only an estimate. The least direct gap with it is estimated in the same way. The coupling can't be added in our DFT code, since our PAW files with 4f electrons in the core are only scalar-relativistic."]}, "run_times": {"this_property": ["Our DFT code, HSE06 single point with band energies (18 atoms, 32 k-points, bands at 1 k-point): 30 s on 16 vCPUs (Intel Xeon)."]}}